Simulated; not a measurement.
{"formula": "ZnAs", "space_group": "Pbca", "property": "point defect", "of": {"defect": "As vacancy"}, "method": {"name": "DD-RSH-CAM supercell at one k-point, with the atoms held where r²SCAN left them after a search in PBEsol, and corrected for its size", "program": "VASP 6.6.1, with our DFT code for the band gap and the permittivities, and pydefect 0.10.1 for the correction"}, "notes": ["Charges from +3 to −3 were calculated, in a supercell of 64 atoms whose images lie 11.4 Å apart. There, at one mean-value k-point, away from Γ, VASP relaxed 19 defect structures with PBEsol, and then, with r²SCAN, the best at each charge that the defect held. A relaxation stops, often at its first step in the second functional, once it is predicted to gain under 4 meV more in the first or 8 meV in the second, and that gain is counted. One that runs out of steps may have up to 50 meV left. The size correction (after Kumagai and Oba) uses a static permittivity of 21 to 25 by axis."], "caution": "Some of these results are doubtful; see the notes after them.", "values": {"host_band_gap_eV": 0.86, "stable_charges": [1, -1, -2, -3], "further_charges_may_be_stable": true, "transition_levels": [{"charges": "+1/-1", "above_valence_band_eV": 0.49, "below_conduction_band_eV": 0.37}, {"charges": "-1/-2", "above_valence_band_eV": 0.55, "below_conduction_band_eV": 0.31}, {"charges": "-2/-3", "above_valence_band_eV": 0.58, "below_conduction_band_eV": 0.28}]}, "structure": {"cell": {"a": 5.676, "b": 7.24, "c": 7.563}, "sites": [["Zn", "8c", 0.0361, 0.1149, 0.1333], ["As", "8c", 0.1367, 0.5738, 0.8991]], "relaxed_in": "r²SCAN", "starting_structure": "a measured one from the Crystallography Open Database"}, "ground_state": {"method": "r²SCAN", "program": "our DFT code", "energy_above_hull_meV_per_atom": 23, "magnetic_order": "none"}, "notes_on_the_results": {"notes": ["VASP then ran DD-RSH-CAM on five of the defect's structures and on the perfect cell, with the atoms held. Those are the states that were stable in r²SCAN or might become so, and the hybrid hasn't tested any other charge. The valence-band top is the perfect cell's highest level, moved by r²SCAN's step from its k-point to the true top, and the gap of 0.9 eV is DD-RSH-CAM's by our DFT code. DD-RSH-CAM's share of exact exchange falls from 100% at short range to 6% at long range, which is the inverse of the crystal's electronic permittivity, and is half way between at 0.4 Å.", "As the Fermi level rises through the gap, the defect's charge goes from +1 to −1, then −2, then −3. (+1/−1) lies 0.49 eV above the valence-band top and 0.37 eV below the conduction-band bottom. It takes more than one electron at once, but there the charge 0 lies 0.04 eV higher, so near that a negative U isn't shown. (−1/−2) lies 0.55 eV above the valence-band top and 0.31 eV below the conduction-band bottom. (−2/−3) lies 0.58 eV above the valence-band top and 0.28 eV below the conduction-band bottom.", "Counting from the valence-band top, the study from r²SCAN's energies, in HSE06's gap of 0.9 eV, has (+1/−1) at 0.29 eV; (−1/−2) at 0.38 eV; (−2/−3) at 0.45 eV. That puts (+1/−1) 0.61 eV, (−1/−2) 0.52 eV and (−2/−3) 0.45 eV below HSE06's conduction-band bottom.", "At a charge of +1, its nearest As (at first 2.43 Å away) moves about 0.65 Å inwards, and its 4 nearest Zn (at first 2.47 to 2.66 Å away) move by 0.2 to 0.5 Å outwards. At a charge of −1, one Zn atom nearby moves 2.4 Å, into the empty site, and then has 1 As at 2.40 Å and 2 Zn at 2.52 to 2.58 Å. At a charge of −2, with one unpaired electron and 49% of the atoms' spin on four Zn and two As, one Zn atom nearby moves 2.6 Å, into the empty site, and then has 1 As at 2.41 Å and 4 Zn at 2.49 to 2.68 Å. At a charge of −3, one Zn atom nearby moves 2.6 Å, into the empty site, and then has 1 As at 2.42 Å and 4 Zn at 2.45 to 2.60 Å.", "That near the conduction-band bottom, and at so high a charge, (−2/−3) may not lie in the gap at all, given the error of the correction for the cell's size.", "At a charge of −1, −2 and −3 it has in effect become Zn on As's site beside a vacancy of Zn. No barrier to that change was calculated, so a plain vacancy may persist, with other levels. Only the nearest neighbours are listed, so longer bonds may be left out.", "The charge −2 is stable by only 0.01 eV, which is within this method's error, so it may not be stable at all.", "The remaining notes are on the crystal's structure and ground state.", "At its size, the gap in r²SCAN is typically 20 to 40% too narrow, by our tests, and can be under half the real one."], "on_the_method": {"known_error": "This sort of defect wasn't checked systematically, but donors' levels deeper than 0.1 eV were 0.4 eV from measured ones on average, and anion vacancies' 0.2 eV."}}, "run_times": {"this_property": ["Our DFT code, r²SCAN DFPT permittivity and Born charges with their ground state (16 atoms, 72 k-points, 336-point k-mesh for the density and further k-points of its own for the field's response): 2.2 min on 16 vCPUs (Intel Xeon).", "Our DFT code, RPA@r²SCAN dielectric matrix at one q-point with its ground state (16 atoms, 2 k-points, 1,297 empty bands, 150 eV screening cutoff): 53 s on 16 vCPUs (AMD EPYC).", "Our DFT code, DD-RSH-CAM single point (16 atoms, 54 k-points): 2.0 min on 16 vCPUs (AMD EPYC).", "Our DFT code, DD-RSH-CAM's screened stand-in single point with band energies (16 atoms, 54 k-points, bands at 7 k-points): 6.1 min on 16 vCPUs (AMD EPYC).", "Our DFT code, r²SCAN single point (16 atoms, 36 k-points): 6 s on 4 vCPUs (Intel Xeon 6975P-C).", "Our DFT code, HSE06 single point with band energies (16 atoms, 54 k-points, bands at 7 k-points): 4.7 min on 16 vCPUs (AMD EPYC).", "Our DFT code, r²SCAN single point with band energies (16 atoms, 64 k-points, bands at 4 k-points): 10 s on 4 vCPUs (Intel Xeon 6975P-C).", "Our DFT code, r²SCAN DFPT Γ-point phonons, permittivity and Born charges with their ground state (16 atoms, 72 k-points, 336-point k-mesh for the density and further k-points of its own for the field's response): 9 s on one H100 GPU.", "pydefect, finite-size charge corrections, 24 runs: 2 to 4 s each on 4 vCPUs (AMD EPYC), summing to 63 s.", "Its runs, timed or not, include those on the perfect crystal, and the semilocal search for the defect's structures."]}}